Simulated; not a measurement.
{"formula": "Mn8O13F3", "space_group": "P1", "property": "magnetic ground state among collinear orders", "method": {"name": "r²SCAN+U (U = 1.7 eV on Mn)", "program": "dft", "known_error": "On oxides and halides with a U in our tests, it told rightly whether a magnet has a net moment or is an antiferromagnet in 158 of 184, missed measured ordered moments by 0.3 μB on average, and gave an order to 10 of 11 that really have none. Its competing phases and elements may have used any of our builds. Put on one zero, their energies agreed within 0.13 meV per atom in nine of ten, but about one magnetic run in fifty ended in another state."}, "notes": ["The moments are spins alone, and a site's is that within a sphere whose radius is about 0.4 of its atom's shortest bond.", "A label such as Mn1 counts that element's sites, in the structure's order.", "The polarisation is averaged over about 0.1 eV."], "caution": "Some of these results are doubtful; see the notes after them.", "values": {"magnetic_order": "ferromagnetic", "kind_of_order_is_decided_in_this_method": false, "net_moment_μB_per_formula_unit": 27.0, "magnetisation_T": 1.33, "site_moments_μB": {"Mn1": 2.73, "Mn2": 2.8, "Mn3": 2.73, "Mn4": 2.73, "Mn5": 3.27, "Mn6": 2.78, "Mn7": 3.28, "Mn8": 3.24, "O1": -0.06, "O2": -0.07, "O5": -0.04, "O6": -0.1, "O8": -0.07, "O9": -0.03, "O10": -0.05, "O11": -0.09, "O12": -0.06, "O13": -0.03, "F2": 0.04, "F3": 0.03}, "spin_polarisation_at_fermi_level_percent": 100, "whole_band_gap_of_the_insulating_spin_eV": 2.93, "list_of_orders": [{"order": "parallel spins", "energy_meV_per_magnetic_atom": 0}, {"order": "spins opposed in none of the Mn1–Mn4 pairs at 2.80 Å, all of the Mn6–Mn8 pairs at 2.82 Å, none of the Mn3–Mn4 pairs at 2.85 Å, none of the Mn1–Mn2 pairs at 2.91 Å, none of the Mn4–Mn5 pairs at 3.44 Å, none of the Mn3–Mn5 pairs at 3.44 Å and none of the Mn3–Mn6 pairs at 3.44 Å", "energy_meV_per_magnetic_atom": 4.0}, {"order": "spins opposed in none of the Mn1–Mn4 pairs at 2.80 Å, none of the Mn6–Mn8 pairs at 2.82 Å, all of the Mn3–Mn4 pairs at 2.85 Å, none of the Mn1–Mn2 pairs at 2.91 Å, all of the Mn4–Mn5 pairs at 3.44 Å, none of the Mn3–Mn5 pairs at 3.44 Å and none of the Mn3–Mn6 pairs at 3.44 Å", "energy_meV_per_magnetic_atom": 6.2}, {"order": "spins opposed in all of the Mn1–Mn4 pairs at 2.80 Å, none of the Mn6–Mn8 pairs at 2.82 Å, all of the Mn3–Mn4 pairs at 2.85 Å, none of the Mn1–Mn2 pairs at 2.91 Å, all of the Mn4–Mn5 pairs at 3.44 Å, none of the Mn3–Mn5 pairs at 3.44 Å and none of the Mn3–Mn6 pairs at 3.44 Å", "energy_meV_per_magnetic_atom": 8.8}]}, "structure": {"cell": {"a": 4.445, "b": 5.448, "c": 9.757, "alpha": 88.75, "beta": 88.34, "gamma": 87.21}, "sites": [["Mn", "1a", 0, 0, 0], ["Mn", "1a", -0.0013, 0.7109, 0.7531], ["Mn", "1a", 0.0127, 0.0106, 0.4907], ["Mn", "1a", 0.0455, 0.7318, 0.2469], ["Mn", "1a", 0.51, 0.2074, 0.2454], ["Mn", "1a", 0.5123, 0.5128, 0.5041], ["Mn", "1a", 0.5287, 0.534, 0.0032], ["Mn", "1a", 0.539, 0.2224, 0.7467], ["O", "1a", 0.2363, 0.7495, 0.9079], ["O", "1a", 0.2454, 0.97, 0.1532], ["O", "1a", 0.2661, 0.7579, 0.4127], ["O", "1a", 0.2885, 0.4851, 0.1651], ["O", "1a", 0.288, 0.4755, 0.6641], ["O", "1a", 0.2946, 0.2554, 0.4163], ["O", "1a", 0.7473, 0.2469, 0.0812], ["O", "1a", 0.7524, 0.4889, 0.8356], ["O", "1a", 0.7631, 0.256, 0.5792], ["O", "1a", 0.7783, 0.976, 0.8346], ["O", "1a", 0.7845, 0.7548, 0.5838], ["O", "1a", 0.7994, 0.7621, 0.0946], ["O", "1a", 0.8039, 0.9862, 0.3348], ["F", "1a", 0.2402, 0.9754, 0.6584], ["F", "1a", 0.2658, 0.2353, 0.9093], ["F", "1a", 0.7684, 0.5002, 0.3389]], "relaxed_in": "r²SCAN+U (U = 1.7 eV on Mn)", "starting_structure": "a calculated one from the Materials Project"}, "ground_state": {"method": "r²SCAN+U", "program": "dft", "energy_above_hull_meV_per_atom": 62}, "notes_on_the_results": {"notes": ["By their coarse meshes of k-points, the list's energies can be several meV off.", "The magnetic order is undecided, since the lowest states are too close to rank with confidence. One of them has opposed spins and no net moment, and the values are for another.", "This is the lowest state found from 53 collinear starts. The list's distances and energies, per Mn, are from rougher runs with fewer k-points, on the structure relaxed from parallel spins. An order that turns over less often, as with two layers up and two down, or unevenly, as with one spin in four, lies closer to parallel spins, at +4.0 meV per Mn in the rougher runs, but isn't counted as the best other state. At least one more order whose period is longer than the shortest in its direction lies closer too, and isn't counted either. The list leaves out further states, from +7.1 up.", "The electrons with a U may settle in several states, and this is the lowest that a search found in this cell.", "It is a half-metal, with its gap in the minority spin.", "The crystal comes out as a metal with its U, which suits insulators: a U favours moments, and an order of charges or orbitals that would open a gap can be missed."]}}